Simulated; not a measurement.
{"formula": "Fe2PS3", "space_group": "Pm", "property": "magnetic ground state among collinear orders", "method": {"name": "r²SCAN", "program": "dft", "known_error": "On metals of V to Ni other than oxides and halides in our tests, it told rightly whether a magnet has a net moment or is an antiferromagnet in 82 of 96, made strong magnets' net moments 14% too large on average, and gave moments to 13 of 22 that have no magnetic order. Its competing phases and elements may have used any of our builds. Put on one zero, their energies agreed within 0.13 meV per atom in nine of ten, but about one magnetic run in fifty ended in another state."}, "notes": ["The moments are spins alone, and a site's is that within a sphere whose radius is about 0.4 of its atom's shortest bond.", "A label such as Fe1 counts that element's sites, in the structure's order.", "Plain r²SCAN's moments in the antiferromagnetic metals that we tested were about right where the measured ones are large, but 1 to 2 μB too high where those are about 2 μB or less. Plain r²SCAN also gives moments, small or large, to many metals that have no magnetic order.", "Without a U, r²SCAN can turn an insulating sulfide or selenide with moments into a metal, as r²SCAN did GaV₄S₈ in our tests, though most such metals had no gap in HSE06 either."], "caution": "Some of these results are doubtful; see the notes after them.", "values": {"magnetic_order": "antiferromagnetic", "kind_of_order_is_decided_in_this_method": true, "net_moment_μB_per_formula_unit": 0.0, "site_moments_μB": {"Fe1": [0.03, -0.03], "Fe2": [0.95, -0.95], "S1": [0.03, -0.03]}, "list_of_orders": [{"order": "the ground state's order (spins opposed in none of the Fe2–Fe2 pairs at 3.28 Å, none at 4.53 Å and all at 5.47 Å)", "energy_meV_per_magnetic_atom": -4.7}, {"order": "parallel spins", "energy_meV_per_magnetic_atom": 0}, {"order": "spins opposed in none of the Fe2–Fe2 pairs at 3.28 Å, all at 4.53 Å and none at 5.47 Å", "energy_meV_per_magnetic_atom": 2.5}, {"order": "spins opposed in none of the Fe2–Fe2 pairs at 3.28 Å, all at 4.53 Å and all at 5.47 Å", "energy_meV_per_magnetic_atom": 4.4}, {"order": "spins opposed in all of the Fe2–Fe2 pairs at 3.28 Å, none at 4.53 Å and all at 5.47 Å", "energy_meV_per_magnetic_atom": 74}]}, "structure": {"cell": {"a": 4.535, "b": 3.284, "c": 5.467, "beta": 90.93}, "sites": [["Fe", "1a", 0, 0, 0], ["Fe", "1b", 0.4994, 0.5, 0.4999], ["P", "1a", 0.8105, 0, 0.37], ["S", "1a", 0.1818, 0, 0.6227], ["S", "1b", 0.2986, 0.5, 0.1231], ["S", "1b", 0.6975, 0.5, 0.8774]], "relaxed_in": "r²SCAN", "starting_structure": "a calculated one from the Open Quantum Materials Database"}, "ground_state": {"method": "r²SCAN", "program": "dft", "energy_above_hull_meV_per_atom": 26}, "notes_on_the_results": {"notes": ["By their coarse meshes of k-points, the list's energies can be several meV off.", "Spins are parallel out to 4.53 Å, and opposed in all of the Fe2–Fe2 pairs at 5.47 Å and in none at 5.60 Å. The spins form alternating (001) layers, 5.5 Å apart.", "This is the lowest state found from 19 collinear starts. The list's distances and energies, per magnetic atom, are from rougher runs with fewer k-points, on the structure relaxed from parallel spins. With the full k-points, and relaxed only where that promised a gain, this state lies 4.4 meV per magnetic atom below parallel spins. Relaxing this order promised next to no gain, so its structure is the one to which the parallel start relaxed. The list leaves out further states, from +45 up. The atoms that count as magnetic here are half of the Fe."]}}